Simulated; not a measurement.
{"formula": "Sr2BiV3O11", "space_group": "P-1", "property": "electronic permittivity and Born charges", "method": {"name": "HSE06 perturbation theory, with the ions held, on the structure from r²SCAN", "program": "dft", "known_error": "In our tests of HSE06 on 19 crystals without moments, the electronic permittivity was typically 2% from the measured one, and at worst 35% too low."}, "notes": ["The indices and the reflectance, at normal incidence, hold well below the gap and above the vibrations, and the polarisability is by Clausius and Mossotti's relation. A single permittivity is a mean over directions, and the single index and the reflectance follow from the mean electronic permittivity. The principal indices are listed lowest first, and the birefringence is their spread.", "Tensors have x along a and y in the plane of a and b, and a Born tensor is that of the atom at its site's listed position, with a row for each direction of the field. An element's sites are numbered in the structure's order.", "The structure's stability wasn't tested in HSE06.", "The values leave out spin–orbit coupling."], "values": {"electronic_permittivity": 3.88, "refractive_index": 1.97, "principal_refractive_indices": [1.93, 1.984, 1.997], "birefringence": 0.068, "reflectance_below_the_gap": 0.107, "electronic_polarisability_Å3_per_formula_unit": 28.7, "electronic_permittivity_tensor": [[3.83, 0.04, 0.11], [0.04, 3.98, -0.01], [0.11, -0.01, 3.84]], "born_charges_e": [{"site": "Sr1", "mean": 2.84, "tensor": [[2.92, 0.08, 0.02], [0.01, 2.87, -0.02], [0.22, -0.09, 2.73]]}, {"site": "Sr2", "mean": 2.79, "tensor": [[3.03, 0.02, -0.08], [-0.17, 2.89, 0.1], [-0.29, 0.16, 2.45]]}, {"site": "Bi", "mean": 5.27, "tensor": [[5.21, -0.04, 0.41], [0.6, 5.48, 0.2], [0.45, -0.19, 5.13]]}, {"site": "V1", "mean": 3.66, "tensor": [[3.86, 0.39, 0.8], [0.1, 3.69, -0.08], [0.26, -0.28, 3.43]]}, {"site": "V2", "mean": 3.95, "tensor": [[4.08, 0.21, 0.27], [0.1, 3.55, -0.08], [-0.07, 0.49, 4.22]]}, {"site": "V3", "mean": 4.17, "tensor": [[3.2, -0.07, -0.67], [-0.39, 4.78, -0.16], [0.01, -0.11, 4.52]]}, {"site": "O1", "mean": -2.29, "tensor": [[-3.71, -1.64, -0.44], [-1.06, -1.77, -0.49], [-0.55, -0.59, -1.39]]}, {"site": "O2", "mean": -1.76, "tensor": [[-1.25, 0.44, 0.25], [0.57, -1.52, -0.6], [0.46, -0.73, -2.5]]}, {"site": "O3", "mean": -1.69, "tensor": [[-2.41, -0.87, 0.12], [-1.14, -1.53, 0.19], [-0.03, 0.07, -1.12]]}, {"site": "O4", "mean": -1.68, "tensor": [[-1.93, 1.03, -0.3], [1.06, -2.1, 0.44], [-0.46, 0.47, -1.02]]}, {"site": "O5", "mean": -1.76, "tensor": [[-1.07, -0.54, 0.49], [-0.44, -2.19, 0.99], [0.5, 1.19, -2.02]]}, {"site": "O6", "mean": -1.81, "tensor": [[-1.86, -0.92, 0.5], [-0.98, -2.33, 0.46], [0.47, 0.39, -1.26]]}, {"site": "O7", "mean": -2.38, "tensor": [[-0.83, 0.04, -0.13], [0.33, -4.68, 1.59], [-0.18, 1.24, -1.62]]}, {"site": "O8", "mean": -2.53, "tensor": [[-3.62, 1.42, -0.57], [1.01, -1.75, 0.24], [-0.31, 0.36, -2.23]]}, {"site": "O9", "mean": -2.38, "tensor": [[-2.33, -0.5, -1.73], [-0.6, -1.06, -0.68], [-1.78, -0.72, -3.75]]}, {"site": "O10", "mean": -2.15, "tensor": [[-1.23, 0.17, 0.44], [0.11, -0.9, -0.83], [0.57, -0.94, -4.32]]}, {"site": "O11", "mean": -2.25, "tensor": [[-2.05, 0.76, 0.62], [0.9, -3.44, -1.28], [0.72, -0.72, -1.24]]}]}, "structure": {"cell": {"a": 6.984, "b": 7.009, "c": 10.225, "alpha": 98.87, "beta": 95.76, "gamma": 92.54}, "sites": [["Sr", "2i", 0.147, 0.2543, 0.4761], ["Sr", "2i", 0.1583, 0.6079, 0.8646], ["Bi", "2i", 0.3468, 0.076, 0.1406], ["V", "2i", 0.1392, 0.1114, 0.8351], ["V", "2i", 0.3423, 0.7634, 0.5391], ["V", "2i", 0.3683, 0.5769, 0.237], ["O", "2i", 0.0451, 0.0578, 0.2327], ["O", "2i", 0.084, 0.2584, 0.9726], ["O", "2i", 0.1634, 0.4655, 0.2633], ["O", "2i", 0.1861, 0.9139, 0.489], ["O", "2i", 0.2002, 0.2576, 0.7301], ["O", "2i", 0.1998, 0.6041, 0.5986], ["O", "2i", 0.3276, 0.7493, 0.1375], ["O", "2i", 0.3285, 0.9719, 0.8927], ["O", "2i", 0.4686, 0.1264, 0.3506], ["O", "2i", 0.4734, 0.6596, 0.4055], ["O", "2i", 0.4926, 0.4026, 0.1561]], "relaxed_in": "r²SCAN", "starting_structure": "a calculated one from the Materials Project"}, "ground_state": {"method": "r²SCAN", "program": "dft", "energy_above_hull_meV_per_atom": 0, "magnetic_order": "none"}, "notes_on_the_results": {"notes": ["The remaining notes are on the crystal's structure and ground state.", "Without spin–orbit coupling, a wide gap in r²SCAN of an oxide of Bi is typically within about 10% of the measured edge of absorption."]}, "run_times": {"this_property": ["HSE06 single point (34 atoms, 6 k-points): 19 s on 16 vCPUs (AMD EPYC).", "HSE06 DFPT permittivity and Born charges with their ground state (34 atoms, 6 k-points, further k-points of its own for the field's response): 2.1 min on 16 vCPUs (AMD EPYC).", "Together these used 39 vCPU-minutes."]}}